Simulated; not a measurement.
{"formula": "Ba2AgSi", "space_group": "R3m", "property": "magnetic moments under pressure", "method": {"name": "r²SCAN+rVV10, from cells of slightly less and more volume with the shape and atoms relaxed, at 0 K", "program": "dft", "known_error": "In our tests of r²SCAN on three strongly magnetic metals, the net moment's fall with pressure was within 12% of the measured one in two of them, but three times too small in YFe₂, and in 29 crystals whose d ln m/d ln V was 1 or more, another meta-GGA found no magnetic order in half, and typically differed by a factor of two in the rest."}, "notes": ["Its molecules, chains or layers are only weakly bound to one another, so the modulus, and any slope per GPa, is rough."], "caution": "The crystal's structure or ground state is in some doubt; see the notes after the results.", "values": {"log_moment_slope_with_log_volume": -1.85, "hydrostatic_bulk_modulus_GPa": 14.4}, "structure": {"cell": {"a": 4.628, "c": 25.312}, "sites": [["Ba", "3a", 0, 0, 0], ["Ba", "3a", 0, 0, 0.164], ["Ag", "3a", 0, 0, 0.4154], ["Si", "3a", 0, 0, 0.7495]], "relaxed_in": "r²SCAN+rVV10", "starting_structure": "a guess, made by putting other elements into a known structure and scaling its cell"}, "ground_state": {"method": "r²SCAN+rVV10", "program": "dft", "energy_above_hull_meV_per_atom": 76, "magnetic_order": "ferromagnetic", "kind_of_order_is_decided_in_this_method": false}, "notes_on_the_results": {"notes": ["With 2% less and more volume (steps of 0.02 in ln V), and the shape and atoms relaxed, in the same magnetic order, the pressure changes by +0.30 and −0.27 GPa, which is a bulk modulus of 14.4 GPa. Each 1% of volume changes a by 0.20% and c by 0.59%.", "The integral of the spin density's size, which is 0.23 μB per atom, changes by +3.06% when squeezed and by −4.33% when stretched, so d ln m/d ln V is −1.85. The net moment changes by +0.028 and −0.040 μB per formula unit.", "The remaining notes are on the crystal's structure and ground state.", "The magnetic order is undecided, since a rougher run with opposed spins, which are slight within the atomic spheres, ended near or below parallel spins and wasn't followed up. DFT often gives a metal weak moments that the real one lacks, so this one's may not be real."]}, "run_times": {"this_property": ["r²SCAN+rVV10 relaxation in a fixed cell, 5 runs (4 atoms, 1,728 k-points, spin-polarised): from 21 s (1 step) to 66 s (2 steps) on 16 vCPUs (Intel Xeon), summing to 3.2 min."]}}